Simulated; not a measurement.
{"formula": "SrZrSb", "space_group": "P4/nmm", "property": "Mössbauer parameters", "of": {"nucleus": "121Sb"}, "method": {"name": "r²SCAN+rVV10", "program": "dft", "known_error": "In our tests its isomer shifts missed 16 measured ones by 0.5 mm/s on average, and its quadrupole couplings missed 83 measured ones of various elements, three of them Sb's, by 10% in the median."}, "notes": ["The parameters are for atoms at rest. Velocities are for the γ ray of 37.13 keV. The coupling is eQVzz, for the ground level's tabulated quadrupole moment Q of −543 mb (Stone, IAEA, INDC(NDS)-0833, 2021).", "The hyperfine field rests on the calculated magnetic order, leaves out its orbital and dipolar parts, and isn't given as a value. At Sb in Pd₂MnSb it was 15% too large (Phys. Rev. C 13, OSTI 7362589).", "The isomer shift is against InSb, from the density at the nucleus by a straight line that is fitted to the measured shifts of 16 sites. In our tests that line put InSb itself at +0.47 mm/s, and not at zero. How well it ranks similar crystals hasn't been tested.", "Spin–orbit coupling is left out, which can move the gradients at and beside Sb. In our tests it moved some heavy elements' by next to nothing, and Bi's in Bi₂Se₃ by over half.", "The gradients are those of the magnetic state, whose order, uneven filling of the orbitals or slight distortion can give a site a gradient or an asymmetry that the structure's symmetry forbids."], "caution": "The crystal's structure or ground state is in some doubt; see the notes after the results.", "structure": {"origin_choice": 2, "cell": {"a": 4.474, "c": 8.722}, "sites": [["Sr", "2c", 0.25, 0.25, 0.3446], ["Zr", "2a", 0.75, 0.25, 0], ["Sb", "2c", 0.25, 0.25, 0.7599]], "relaxed_in": "r²SCAN+rVV10", "starting_structure": "a calculated one from the Alexandria database"}, "values": {"sites": {"Sb": {"isomer_shift_mm_per_s": 1.88, "quadrupole_coupling_mm_per_s": -1.81, "Vzz_1e21_V_per_m2": 4.13, "asymmetry": 0.0, "Vzz_axis": "along c", "contact_hyperfine_field_T": null}}}, "ground_state": {"method": "r²SCAN+rVV10", "program": "dft", "energy_above_hull_meV_per_atom": 87, "magnetic_order": "antiferromagnetic", "kind_of_order_is_decided_in_this_method": false}, "notes_on_the_results": {"notes": ["At Sb the calculation gives a contact hyperfine field of size 0.5 T.", "By Löwdin's projections, Sb's valence shell holds 1.44 s and 3.90 p electrons, of which the p orbital along the axis of Vzz holds 1.30 electrons, and the two across it 1.30 each on average. These counts move charge from anions to cations, so they compare only between sites with like neighbours, and to about 0.03 electron. In our tests an imbalance of under 0.2 electron followed the gradient poorly. In a few test crystals an s electron was worth about −19 mm/s of shift, and a p electron +1.", "The remaining notes are on the crystal's structure and ground state.", "The magnetic order is undecided, since the lowest states are too close to rank with confidence. Only some starts reach its moments, and DFT often gives such a metal moments that the real one lacks, so this one's may not be real."]}, "run_times": {"this_property": ["r²SCAN+rVV10 single point with electric field gradients, 2 runs (12 atoms, spin-polarised): 1.7 min (270 k-points) and 3.5 min (500 k-points) on 16 vCPUs (Intel Xeon).", "r²SCAN+rVV10 single point (12 atoms, 256 k-points, spin-polarised): 3.0 min on 16 vCPUs (Intel Xeon).", "Together these used 2.2 vCPU-hours."]}}